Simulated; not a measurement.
{"formula": "HgSnF6", "space_group": "R-3", "property": "orbital make-up of the electronic states", "method": {"name": "r²SCAN, with Löwdin's projections of the states", "program": "our DFT code", "known_error": "In our tests on 61 crystals, our DFT code and VASP agreed within 0.05 eV on a centre and 1 point on a share nine times in ten, but another choice of orbitals often changes a share by 10 to 60% of itself, and typically moves a centre by 0.1 eV, or by 0.3 for an early metal's d and 0.7 for a metal's p."}, "notes": ["Our DFT code projects the states on free atoms' orbitals, made orthogonal by Löwdin's method, and our own script averages over energy, so counts and shares are approximate.", "A shell's centre is the mean energy of the middle 80% of its filled states, over all its element's atoms, and its marks are the means around their 10% and 90% points. Its count includes its share of the bonds, so a formally empty shell has one too.", "What a shell has below the lowest energy that is counted, as in the 2s bands of N, O and F, is left out, so its count can be short.", "Energies are from the valence-band top, and states are counted down to −12 eV, or −17 for Hg 5d and Sn 5s. A shell may have gaps between its marks, so its centre is a mean and needn't be a level. Weight in a distant band can pull a mark far out, and the centre too.", "The shares of the highest filled and the lowest empty state are means over any states that are degenerate with them. Those within 0.3 eV can differ, since a flatter band nearby can outweigh that state.", "These states are calculated without spin–orbit coupling, which would split Hg 5d and Sn 5p.", "The remaining notes are on the crystal's structure and ground state.", "The gap of a halide in r²SCAN is typically 25 to 35% too narrow, by our tests.", "With spin–orbit coupling a gap in r²SCAN is usually too narrow, so it needn't be nearer the real one than the gap without."], "caution": "Some of these results are doubtful; see the notes after them.", "structure": {"cell": {"a": 5.256, "c": 15.248}, "sites": [["Hg", "3a", 0, 0, 0], ["Sn", "3b", 0, 0, 0.5], ["F", "18f", 0.0013, 0.3058, 0.4243]], "relaxed_in": "r²SCAN", "starting_structure": "a calculated one from the Materials Project"}, "values": {"filled_shells": {"Hg 5d": {"electrons_per_atom": 9.9, "centre_eV": -3.01, "lower_mark_eV": -4.6, "upper_mark_eV": -0.4}, "Sn 5s": {"electrons_per_atom": 0.5, "centre_eV": -6.04, "lower_mark_eV": -6.3, "upper_mark_eV": -3.7}, "Sn 5p": {"electrons_per_atom": 0.6, "centre_eV": -3.39, "lower_mark_eV": -4.7, "upper_mark_eV": -1.8}, "F 2p": {"electrons_per_atom": 5.6, "centre_eV": -2.04, "lower_mark_eV": -4.4, "upper_mark_eV": -0.7}}, "shares_within_0.3_eV_of_the_valence_band_top_percent": {"F 2p": 64, "Hg 5d": 34, "the rest": 1}, "shares_within_0.3_eV_of_the_conduction_band_bottom_percent": {"Sn 5s": 20, "F 2p": 13, "Sn 5p": 1, "the rest": 66}, "shares_of_the_highest_filled_state_percent": {"F 2p": 63, "Hg 5d": 36, "the rest": 2}, "shares_of_the_lowest_empty_state_percent": {"Sn 5s": 21, "F 2p": 12, "the rest": 67}}, "ground_state": {"method": "r²SCAN", "program": "our DFT code", "energy_above_hull_meV_per_atom": 0, "magnetic_order": "none"}, "notes_on_the_results": {"notes": ["The rest of the states lies in shells that aren't named, such as most elements' outer s, or in no orbital, as between the atoms. At the conduction-band bottom it is so large that the named shells are a poor description. Most metals' empty p shells aren't projected on, so their neighbours' counts and shares take in part of that weight."]}, "run_times": {"this_property": ["Our DFT code, r²SCAN single point with density of states (8 atoms, 6×6×6 k-mesh, 13×13×13 k-mesh for the density of states): 8 s on 16 vCPUs (AMD EPYC)."]}}